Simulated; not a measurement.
{"formula": "BaAgB3S6", "space_group": "Cc", "property": "electronic permittivity and Born charges", "method": {"name": "HSE06 perturbation theory, with the ions held, on the structure from r²SCAN", "program": "dft", "known_error": "In our tests of HSE06 on 19 crystals without moments, the electronic permittivity was typically 2% from the measured one, and at worst 35% too low."}, "notes": ["The indices and the reflectance, at normal incidence, hold well below the gap and above the vibrations, and the polarisability is by Clausius and Mossotti's relation. A single permittivity is a mean over directions, and the single index and the reflectance follow from the mean electronic permittivity. The principal indices are listed lowest first, and the birefringence is their spread.", "Tensors have x along a and y in the plane of a and b, and a Born tensor is that of the atom at its site's listed position, with a row for each direction of the field. An element's sites are numbered in the structure's order.", "The structure's stability wasn't tested in HSE06.", "The remaining notes are on the crystal's structure and ground state.", "r²SCAN puts Cu's and Ag's filled d levels too high, so such a compound's gap is typically 0.6 to 1.1 eV too narrow, and can close."], "values": {"electronic_permittivity": 4.33, "refractive_index": 2.08, "principal_refractive_indices": [1.81, 2.196, 2.211], "birefringence": 0.401, "reflectance_below_the_gap": 0.123, "electronic_polarisability_Å3_per_formula_unit": 31.5, "electronic_permittivity_tensor": [[4.78, 0, 0.39], [0, 4.82, 0], [0.39, 0, 3.38]], "born_charges_e": [{"site": "Ag", "mean": 1.07, "tensor": [[1.1, -0.2, 0.07], [0.1, 1.14, -0.05], [-0.03, -0.06, 0.98]]}, {"site": "Ba", "mean": 2.69, "tensor": [[2.67, -0.16, 0.16], [0.13, 2.69, -0.21], [0.06, 0.13, 2.72]]}, {"site": "B1", "mean": 1.56, "tensor": [[2.51, 0.58, 0.39], [0.5, 2.04, -0.14], [0.6, -0.21, 0.13]]}, {"site": "B2", "mean": 1.48, "tensor": [[1.68, 0.14, 0.36], [-0.19, 2.48, -0.76], [0.47, -0.44, 0.27]]}, {"site": "B3", "mean": 1.6, "tensor": [[2.53, -0.17, 0.55], [-0.55, 1.99, -0.13], [0.7, -0.2, 0.27]]}, {"site": "S1", "mean": -1.71, "tensor": [[-2.25, 0.46, -0.47], [0.62, -1.68, 0.35], [-0.44, 0.38, -1.22]]}, {"site": "S2", "mean": -1.63, "tensor": [[-2.27, 0.63, -0.21], [0.5, -1.63, 0.11], [-0.31, 0.11, -1.01]]}, {"site": "S3", "mean": -1.15, "tensor": [[-1.18, -0.62, -0.04], [-0.53, -1.82, 0.22], [-0.14, 0.08, -0.46]]}, {"site": "S4", "mean": -1.15, "tensor": [[-2.23, 0.13, -0.39], [0.07, -0.91, -0.05], [-0.46, -0.1, -0.3]]}, {"site": "S5", "mean": -1.64, "tensor": [[-1.41, 0.19, -0.17], [-0.1, -2.42, -0.28], [-0.15, -0.05, -1.09]]}, {"site": "S6", "mean": -1.11, "tensor": [[-1.16, 0.47, -0.26], [0.64, -1.88, 0.36], [-0.29, 0.31, -0.3]]}]}, "structure": {"cell": {"a": 15.335, "b": 8.971, "c": 8.278, "beta": 118.25}, "sites": [["Ag", "4a", 0, 0.1153, 0], ["Ba", "4a", 0.1608, 0.372, 0.4633], ["B", "4a", 0.2026, 0.0449, 0.8953], ["B", "4a", 0.3294, 0.3174, 0.9184], ["B", "4a", 0.4194, 0.0085, 0.9891], ["S", "4a", 0.0244, 0.3953, 0.0317], ["S", "4a", 0.089, 0.0365, 0.3587], ["S", "4a", 0.2093, 0.2479, 0.8814], ["S", "4a", 0.3029, 0.0832, 0.4341], ["S", "4a", 0.3263, 0.4912, 0.3588], ["S", "4a", 0.4422, 0.2083, 0.9982]], "relaxed_in": "r²SCAN", "starting_structure": "a guess, made by putting other elements into another crystal's structure, and relaxing or resizing it with learned potentials"}, "ground_state": {"method": "r²SCAN", "program": "dft", "energy_above_hull_meV_per_atom": 0, "magnetic_order": "none"}, "run_times": {"this_property": ["HSE06 single point (22 atoms, 12 k-points): 33 s on 16 vCPUs (AMD EPYC).", "HSE06 DFPT permittivity and Born charges with their ground state (22 atoms, 12 k-points, further k-points of its own for the field's response): 2.5 min on 32 vCPUs (AMD EPYC).", "Together these used 88 vCPU-minutes."]}}